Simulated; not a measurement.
{"formula": "Sc2ZnP", "space_group": "Amm2", "property": "orbital make-up of the electronic states", "method": {"name": "r²SCAN, with Löwdin's projections of the states", "program": "our DFT code", "known_error": "In our tests on 61 crystals, our DFT code and VASP agreed within 0.05 eV on a centre and 1 point on a share nine times in ten, but another choice of orbitals often changes a share by 10 to 60% of itself, and typically moves a centre by 0.1 eV, or by 0.3 for an early metal's d and 0.7 for a metal's p."}, "notes": ["Our DFT code projects the states on free atoms' orbitals, made orthogonal by Löwdin's method, and our own script averages over energy, so counts and shares are approximate.", "A shell's centre is the mean energy of the middle 80% of its filled states, over all its element's atoms, and its marks are the means around their 10% and 90% points. Its count includes its share of the bonds, so a formally empty shell has one too.", "In our tests against measurement (in arXiv:1505.05245 and arXiv:2007.11150), r²SCAN put the d states of Zn and Cd 1.6 to 3.2 eV too high.", "Energies are from the Fermi level, and states are counted down to −17 eV. A shell may have gaps between its marks, so its centre is a mean and needn't be a level. Weight in a distant band can pull a mark far out, and the centre too.", "Densities of states are of both spins, and are converged to about 5%, except beside narrow peaks and in dips. Those at the Fermi level are averaged over about 0.1 eV, so beside a steep edge they take in its tail.", "The rest of the states lies in shells that aren't named, such as most elements' outer s, or in no orbital, as between the atoms. Most metals' empty p shells aren't projected on, so their neighbours' counts and shares take in part of that weight.", "The d shell of Sc is wide enough to take in part of the neighbours' states, so its weight in the filled states and at the Fermi level can be too high."], "structure": {"cell": {"a": 3.714, "b": 3.861, "c": 9.993}, "sites": [["Sc", "2a", 0, 0, 0], ["Sc", "2b", 0.5, 0, 0.2859], ["Zn", "2a", 0, 0, 0.7226], ["P", "2b", 0.5, 0, 0.5593]], "relaxed_in": "r²SCAN", "starting_structure": "a calculated one from the Alexandria database"}, "values": {"filled_shells": {"Sc 3d": {"electrons_per_atom": 2.0, "centre_eV": -1.78, "lower_mark_eV": -6.1, "upper_mark_eV": -0.2}, "Zn 3d": {"electrons_per_atom": 9.9, "centre_eV": -7.64, "lower_mark_eV": -7.8, "upper_mark_eV": -7.5}, "P 3p": {"electrons_per_atom": 4.2, "centre_eV": -3.78, "lower_mark_eV": -6.3, "upper_mark_eV": -2.1}}, "states_at_the_fermi_level_per_eV_per_atom": 0.59, "mean_states_per_eV_per_atom_in_ranges_from_the_fermi_level": {"−1.5 to 0 eV": 0.49, "−0.3 to 0 eV": 0.67, "0 to 0.3 eV": 0.56, "0 to 1.5 eV": 0.57}, "shares_at_the_fermi_level_percent": {"Sc 3d": 83, "P 3p": 2, "Zn 3d": 1, "the rest": 14}, "states_at_the_fermi_level_per_eV_per_atom_of_its_element": {"Sc 3d": 0.98, "Zn 3d": 0.018, "P 3p": 0.051}}, "ground_state": {"method": "r²SCAN", "program": "our DFT code", "energy_above_hull_meV_per_atom": 97, "magnetic_order": "none"}, "notes_on_the_results": {"notes": ["Within 1.5 eV of the Fermi level the density of states, per eV and atom and averaged over about 0.1 eV, is highest (0.91) at −0.40 eV. Within 1.5 eV of the Fermi level it is lowest (0.23) at the lower end of that range."]}, "run_times": {"this_property": ["Our DFT code, r²SCAN single point with density of states (4 atoms, 10×10×10 k-mesh, 18×18×18 k-mesh for the density of states): 41 s on 16 vCPUs (Intel Xeon)."]}}